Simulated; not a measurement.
{"formula": "K3Ag2MgF9", "space_group": "P4/mmm", "property": "optical response and colour of a metal", "method": {"name": "r²SCAN", "program": "dft", "known_error": "In our tests on 21 metals, its reflectance near 633 nm missed the measured one by 4 percentage points in the median, but by 19 to 28 in copper, TiN and AuAl₂, and in an earlier test by 38 in VN."}, "notes": ["The spectrum is that of independent particles, without local fields or spin–orbit coupling. The free electrons' damping isn't calculated, but taken as 0.1 eV. The transitions between bands are smeared by 0.1 eV, and their lifetimes, which would smooth peaks and dips, are left out.", "A reflectance is a flat surface's at normal incidence, and the colour is that of its mirror reflection in daylight. They and ε are means over polarisations. The film is free-standing and has that mean ε, and the sunlight is AM1.5G. The sphere is far smaller than the wavelength, and a value for a range is a mean over photon energy.", "The lowest plasmon is taken as the first energy at which ε₁ rises through zero with an ε₂ under 2, or under 5 if that zero is sharp. The strongest peak of energy loss can lie far higher."], "caution": "Some of these results are doubtful; see the notes after them.", "structure": {"cell": {"a": 4.194, "c": 12.849}, "sites": [["K", "1a", 0, 0, 0], ["K", "2g", 0, 0, 0.3458], ["Ag", "2h", 0.5, 0.5, 0.1729], ["Mg", "1d", 0.5, 0.5, 0.5], ["F", "1c", 0.5, 0.5, 0], ["F", "2e", 0, 0.5, 0.5], ["F", "2h", 0.5, 0.5, 0.35], ["F", "4i", 0, 0.5, 0.1704]], "relaxed_in": "r²SCAN", "starting_structure": "a calculated one, made by putting other elements into a structure from the Materials Project or the Crystallography Open Database and relaxing it with the learned potential PET-OMat"}, "values": {"unscreened_plasma_energy_of_free_electrons_eV": 2.34, "least_unscreened_plasma_energy_over_polarisations_eV": 0.08, "polarisation_of_plasmon_and_onset": "across c", "lowest_plasmon_eV": 2.4, "interband_onset_eV": null, "width_of_clear_window_above_plasmon_eV": 8.25, "reflectance_percent": {"450 nm": 1, "550 nm": 57, "633 nm": 63, "650 nm": 62}, "permittivity_at_633_nm": {"ε1": -1.0, "ε2": 0.58}, "interband_ε2": {"0.5 eV": 12, "0.75 eV": 7.7, "1 eV": 4.0, "1.25 eV": 2.1, "1.5 eV": 2.1, "2 eV": 0.45, "3 eV": 0.02, "5 eV": 0.09}, "plasmonic_quality_−ε1/ε2_at_633_nm": 1.7, "colour_CIELAB": {"L*": 76, "a*": -2, "b*": 94, "C*": 94}, "sunlight_absorbed_by_an_opaque_piece_percent": 51, "daylight_through_a_10_nm_film_percent": 96, "width_of_hyperbolic_range_eV": 0.21, "absorption_of_a_small_sphere_in_water_um2_per_um3": {"400 to 700 nm": 7.7, "700 to 1350 nm": 45}, "mean_interband_ε2_from_800_to_2500_nm": 5.5}, "ground_state": {"method": "r²SCAN", "program": "dft", "energy_above_hull_meV_per_atom": 29, "magnetic_order": "none"}, "notes_on_the_results": {"notes": ["The free electrons' plasma energy is 2.34 eV (2.9 across c and 0.1 along c). The plasmon is given for light polarised across c, where the crystal conducts best. With the transitions between bands, the lowest plasmon lies at 2.40 eV, where that polarisation's ε₁ rises through zero and ε₂, with the free electrons' part, is 0.08. By axis, the lowest plasmons are: 2.40 eV across c and 0.85 eV along c.", "Up to 8 eV, the mean ε₂ of the transitions between bands has local peaks of 13 at 0.6 eV and 0.66 at 6.1 eV. For light polarised across c, the ε₂ of the transitions between bands is already over 1 at 0.3 eV, the lowest energy that is looked at, so no onset is given. But it falls under 1 higher up. Counting only energies below 5 eV, it stays there longest from 1.65 eV, and that stretch ends at 10.66 eV. It stays under 1 from the plasmon up to 10.66 eV, which is a clear window of 8.25 eV.", "At 633 nm, by axis, ε is −1.5 + 0.25i across c and −0.02 + 1.2i along c. Depending on the polarisation, it reflects 85% across c and 18% along c, a contrast of 67 points.", "Between 0.5 and 5 eV, a small sphere of it in water absorbs with its most prominent peak at 1.66 eV, where its cross-section for each volume is 103 μm² per μm³ and ε is −3.2 + 1.1i for the polarisation that absorbs most. The sphere's plasmon needs ε₁ near −3.5 and a small ε₂.", "From 0.3 eV, the lowest energy that is looked at, to 0.51 eV the crystal is hyperbolic: ε₁ is negative for one polarisation and positive for another, and in both larger in size than ε₂. The loss matters least at 0.36 eV, where ε is −52 + 28i across c and 17 + 6.2i along c. Its upper end is set by the positive ε₁, and just beyond it ε is 16 + 17i along c.", "Along the direction that has next to no free electrons, ε₁ is negative near 1.2 eV, just above a strong transition between bands. Local fields would move that resonance up, and its lifetime, which the smearing here gives no far tail, would weaken it. So a contrast, a colour or a hyperbolic range that rests on it is unreliable.", "The remaining notes are on the crystal's structure and ground state.", "The ground state's Fermi level lies about 1.1 eV below a gap of about 2.8 eV, with 2 holes between them for every 15 atoms.", "By the formula's charges, there are holes on its Ag or its anions, which r²SCAN may spread too far. So the real crystal may have moments or a gap, as most other salts with such holes do in our calculations."]}, "run_times": {"this_property": ["r²SCAN single point with independent-particle optics (15 atoms, 256 k-points, 128-point k-mesh for the optics, 139 bands, k·p interpolation between the k-points): 96 s on 4 vCPUs (Intel Xeon)."]}}